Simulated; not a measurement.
{"material": "amorphous C₄₆H₃₂Si₁₂B₁₀ at 2.359 g/cm³", "nominal_atomic_percent": {"B": 10.0, "C": 46.0, "H": 32.0, "Si": 12.0}, "how_its_cells_were_made": "Learned potentials (NEPs) cooled 6 melts of about 129 atoms (starting temperature 3800 to 4000 K) at 8.5 to 560 K/ps, at the stated density. Of several coolings of each, the amorphous one of lowest energy was annealed by the learned potential PET-MAD. The amorphous ones were 6 from the NEP fitted to PBEsol. VASP, in r²SCAN+rVV10 without spin, then relaxed each glass's atoms at 0 K. Springs hindered gas molecules from forming while it was hot. The density is an input. So fast a quench leaves far more dangling bonds than a real film has, and the composition may really crystallise or unmix.", "cell": "Number 2 of 6. One cell's values scatter about the glass's.", "atoms_in_the_cell": {"B": 13, "C": 59, "H": 41, "Si": 16}, "structure": {"method": "A learned potential's quench, last relaxed in r²SCAN+rVV10 by our DFT code.", "cubic_cell_side_angstrom": 9.807, "positions_angstrom": {"B": [[6.91, 1.13, 2.36], [3.01, 6.16, 8.61], [1.75, 7.32, 4.04], [6.0, 9.65, 9.72], [4.43, 4.22, 8.58], [3.26, 3.65, 5.23], [4.36, 1.96, 7.17], [7.96, 9.36, 8.51], [5.09, 9.51, 7.72], [5.26, 0.62, 2.31], [5.24, 4.56, 7.11], [5.77, 6.99, 7.68], [3.54, 4.08, 7.07]], "C": [[7.52, 9.16, 5.61], [3.58, 7.32, 7.7], [0.31, 7.85, 4.37], [3.34, 0.81, 9.57], [6.24, 8.64, 5.78], [3.18, 7.55, 4.6], [4.25, 5.04, 5.95], [2.89, 0.88, 4.25], [6.2, 0.86, 1.02], [5.83, 5.59, 8.35], [6.37, 3.57, 6.72], [7.46, 0.71, 5.5], [0.43, 6.71, 7.47], [8.27, 1.76, 7.41], [6.05, 1.19, 5.54], [3.36, 2.03, 3.43], [2.26, 3.04, 3.13], [7.99, 4.85, 2.31], [4.72, 9.02, 2.73], [9.51, 0.25, 1.17], [4.81, 6.02, 1.71], [0.14, 0.94, 5.87], [3.91, 0.77, 8.08], [8.39, 4.26, 9.61], [5.1, 3.42, 9.76], [7.61, 5.13, 0.86], [4.84, 8.05, 8.28], [6.82, 1.57, 7.88], [2.43, 6.75, 0.06], [5.9, 2.14, 6.83], [5.97, 7.25, 6.08], [0.12, 4.57, 9.52], [4.88, 8.53, 9.76], [1.65, 6.75, 2.6], [7.96, 6.58, 0.65], [2.85, 4.61, 8.37], [8.26, 2.82, 0.3], [7.34, 7.7, 1.54], [1.26, 1.94, 2.74], [2.52, 3.83, 1.75], [5.26, 9.67, 5.77], [8.1, 8.1, 2.77], [3.28, 2.66, 6.42], [6.57, 0.1, 8.24], [9.24, 7.48, 3.18], [2.44, 8.28, 0.17], [9.04, 0.66, 8.1], [0.13, 6.56, 2.2], [1.69, 0.59, 3.36], [4.36, 1.91, 2.52], [0.4, 0.23, 7.2], [8.56, 1.61, 5.89], [6.82, 6.41, 5.15], [9.45, 6.99, 0.77], [9.48, 5.07, 2.55], [3.5, 9.14, 0.15], [8.66, 2.9, 5.08], [1.96, 3.89, 4.39], [4.49, 4.35, 4.64]], "H": [[0.21, 2.2, 2.92], [3.79, 7.05, 3.83], [2.79, 8.08, 7.65], [8.67, 2.75, 7.65], [7.89, 6.57, 5.28], [7.74, 3.18, 4.58], [8.29, 2.81, 1.4], [9.0, 3.73, 5.69], [5.5, 3.93, 4.5], [0.49, 5.78, 6.9], [6.59, 6.7, 4.12], [3.06, 0.36, 7.54], [6.63, 5.35, 5.24], [1.37, 0.54, 7.6], [9.37, 2.76, 4.28], [2.29, 2.31, 6.68], [8.41, 8.58, 5.76], [1.35, 1.81, 1.66], [0.75, 3.45, 7.17], [1.85, 4.94, 4.12], [0.44, 8.97, 7.1], [0.68, 9.65, 1.4], [6.81, 3.79, 5.77], [7.68, 3.86, 2.65], [9.25, 7.15, 7.31], [3.72, 8.95, 2.28], [4.23, 4.94, 3.78], [1.47, 8.75, 0.08], [1.92, 7.74, 2.15], [2.0, 9.74, 2.55], [5.24, 5.57, 2.61], [8.26, 5.42, 7.08], [2.56, 1.17, 5.24], [7.65, 6.82, 9.42], [2.26, 0.97, 9.46], [9.72, 4.91, 3.6], [9.73, 7.46, 5.31], [1.19, 7.37, 7.08], [1.05, 3.59, 4.89], [0.85, 1.76, 5.77], [7.44, 5.55, 2.95]], "Si": [[1.27, 3.49, 8.56], [5.93, 2.0, 3.73], [0.76, 4.18, 1.36], [8.64, 8.62, 0.42], [8.49, 0.15, 2.78], [0.28, 9.72, 4.34], [5.76, 5.09, 0.41], [5.46, 7.78, 1.57], [4.03, 9.21, 4.43], [9.57, 1.55, 9.64], [7.4, 4.58, 7.92], [2.95, 5.78, 1.6], [0.69, 6.3, 9.28], [3.82, 2.54, 0.89], [4.07, 6.82, 6.01], [6.54, 2.24, 9.64]]}}, "density": {"method": "It's an input.", "g_per_cm3": 2.36}, "pressure": {"method": "The static pressure at that density, in r²SCAN+rVV10 by our DFT code.", "known_error": "It was within 1.5 GPa of VASP's in 19 films. It depends on the quench, and isn't a prediction of a deposited film's stress.", "gpa": 9.5}, "thermal_conductivity": {"method": "Calculated by the harmonic theory of Allen and Feldman, in r²SCAN+rVV10 without spin, by our plane-wave PAW DFT code. That relaxed the cell's atoms again at its volume, to 0.003 eV/Å, and found its force constants by perturbation theory, at 500 eV and the k-point (¼, ¼, ¼). They were interpolated to 4×4×4 wavevectors, with the long-ranged forces of the Born charges. A mode's diffusivity sums its couplings to the others by the heat flux, and we gave that sum's delta function a Gaussian's standard deviation of 2.2 meV, which is four spacings of the lower half of the modes. The modes have Bose–Einstein statistics, and the structure is frozen at every temperature. Anharmonicity, the long free paths of sound waves, any electrons' heat and a film's interfaces are left out.", "known_error": "It failed its check, and can read far too low. For 17 films of silicon nitride, silicon and carbon at room temperature, it gave a median 0.7 of the measured value, and 0.4 to 1.0 for eight in ten. It told them apart no better than one constant does. Hydrogenated silicon came out at a third of the measured value, and a bulk diamond-like carbon at under a tenth. Three carbon films read 0.8 to 1.5 at room temperature, and 0.4 to 0.9 at 100 K.", "cautions": ["Some of these results are doubtful; see the notes after them."], "at_300_k_w_per_m_k": 0.987, "along_x_y_and_z_at_300_k_w_per_m_k": [1.01, 1.07, 0.883], "by_temperature_w_per_m_k": {"100 K": 0.371, "150 K": 0.59, "200 K": 0.759, "250 K": 0.888, "300 K": 0.987, "400 K": 1.12, "500 K": 1.2, "600 K": 1.26}, "notes_on_the_results": {"cautions": ["In this cell, halving or doubling the Gaussian changes the value at 100 K by 20%."]}}, "dielectric_response": {"method": "Perturbation theory in r²SCAN+rVV10 by our DFT code, on a shifted 2×2×2 mesh, with the ions' part from the harmonic modes at Γ. One soft mode can dominate that part in a cell.", "known_error": "These weren't checked against measurements, and defect levels in a quenched cell's gap can inflate them. In 16 cells the electronic constant was a median 7% above that of a method in VASP, and the static one 11%.", "electronic_dielectric_constant": 6.55, "static_dielectric_constant": 8.69, "mean_born_charges_e": {"B": 1.07, "C": -0.86, "H": -0.02, "Si": 2.35}}, "run_times": ["r²SCAN+rVV10 relaxation, perturbation theory with a field and Allen–Feldman sums in our DFT code (129 atoms): 687 s on 16 vCPUs (AMD EPYC)."]}